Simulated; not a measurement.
{"formula": "KNi2S3", "space_group": "R-3m", "property": "spin–orbit splittings at the band edges", "method": {"name": "r²SCAN with spin–orbit coupling", "program": "dft", "known_error": "In our tests on 11 semiconductors with no atom heavier than tellurium, r²SCAN's split-off energies were typically 5% under the measured ones (in Carrier and Wei, arXiv:cond-mat/0403409), while its gaps are usually too narrow, and its spin splittings have had only one test against measurement (Sakano et al., arXiv:1205.3005)."}, "notes": ["The bands, and so the gap, were made self-consistent with spin–orbit coupling, with no atom moved.", "The crystal has an inversion, which with time reversal keeps every level twofold, so no band's spins are split.", "Coordinates of k are in the reciprocal axes of the conventional cell."], "values": {"r²SCAN_gap_without_the_coupling_eV": 0.75, "r²SCAN_gap_with_the_coupling_eV": 0.72, "valence_top_at": "zone-boundary point k = (0, 0.5, 1)", "conduction_bottom_at": "zone-boundary point k = (0, 0.5, 1)", "valence_spin_splitting_meV": 0, "valence_spin_splitting_coefficient_α_eV_Å": 0, "conduction_spin_splitting_meV": 0, "conduction_spin_splitting_coefficient_α_eV_Å": 0}, "structure": {"cell": {"a": 6.598, "c": 19.33}, "sites": [["K", "6c", 0, 0, 0.1936], ["Ni", "3a", 0, 0, 0], ["Ni", "9e", 0.5, 0, 0], ["S", "18h", 0.1623, 0.8377, 0.6082]], "relaxed_in": "r²SCAN", "starting_structure": "a calculated one from the Alexandria database"}, "ground_state": {"method": "r²SCAN", "program": "dft", "energy_above_hull_meV_per_atom": 13, "magnetic_order": "none"}, "notes_on_the_results": {"notes": ["Without the coupling, neither edge is a threefold level that lies clear of the other bands, so no split-off energy is given.", "The remaining notes are on the crystal's structure and ground state.", "At its size, the gap in r²SCAN is typically 20 to 40% too narrow, by our tests, and can be under half the real one."]}, "run_times": {"this_property": ["r²SCAN+SOC single point with band energies (12 atoms, 4×4×4 k-mesh, with a search for the band edges over many further k-points): 6 s on 16 vCPUs (AMD EPYC)."]}}